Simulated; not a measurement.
{"formula": "Sc2GeTe4", "space_group": "C2/m", "property": "point defect", "of": {"defect": "Ge on Sc's site"}, "method": {"name": "r²SCAN+rVV10 supercell at one k-point, searched from several starting structures in PBEsol, corrected for its size, and set against HSE06's band edges", "program": "VASP 6.6.1, with our DFT code for the band edges and the permittivity, and pydefect 0.10.1 for the correction"}, "notes": ["Charges from +1 to −1 were calculated, in a supercell of 56 atoms whose images lie 11.0 Å apart. There, at one mean-value k-point, away from Γ, VASP relaxed ten defect structures with PBEsol, and then, with r²SCAN+rVV10, the best at each charge that the defect held. A relaxation stops, often at its first step in the second functional, once it is predicted to gain under 4 meV more in the first or 8 meV in the second, and that gain is counted. One that runs out of steps may have up to 50 meV left. The size correction (after Kumagai and Oba) uses a static permittivity of 24 to 72 by axis.", "Only the nearest neighbours are listed, so longer bonds may be left out.", "The remaining notes are on the crystal's structure and ground state.", "With spin–orbit coupling a gap in r²SCAN+rVV10 is usually too narrow, so it needn't be nearer the real one than the gap without."], "caution": "Some of these results are doubtful; see the notes after them.", "structure": {"cell": {"a": 15.418, "b": 4.139, "c": 7.21, "beta": 116.27}, "sites": [["Sc", "4i", 0.2596, 0, 0.2782], ["Ge", "2a", 0, 0, 0], ["Te", "4i", 0.1211, 0, 0.4554], ["Te", "4i", 0.3653, 0, 0.0242]], "relaxed_in": "r²SCAN+rVV10", "starting_structure": "a calculated one from the Alexandria database"}, "values": {"host_band_gap_eV": 0.8, "stable_charges": null, "transition_levels": [{"charges": "0/-1", "above_valence_band_eV": null, "below_conduction_band_eV": null}], "formation_energy_with_fermi_level_at_valence_band_top_eV": {"0": null, "-1": 0.4}, "formation_energy_with_fermi_level_in_mid_gap_eV": null, "growth_for_these_energies": {"favours_the_defect": "most", "chemical_potentials_from_elements_at_0_K_eV": {"Ge": -0.14, "Sc": -3.6}, "in_equilibrium_with": ["the phases into which the crystal would decompose, in its place", "elemental Te", "solid GeTe from Alexandria", "solid Sc₂Te₃ from the Materials Project"]}, "opposite_growth": {"chemical_potentials_from_elements_at_0_K_eV": {"Ge": 0.0, "Sc": -3.4}, "in_equilibrium_with": ["the phases into which the crystal would decompose, in its place", "elemental Ge", "solid GeTe from Alexandria", "solid Sc₂Te₃ from the Materials Project"], "adds_to_formation_energy_eV": 0.07}}, "ground_state": {"method": "r²SCAN+rVV10", "program": "our DFT code", "energy_above_hull_meV_per_atom": 52, "magnetic_order": "none"}, "notes_on_the_results": {"notes": ["Aligned by the mean electrostatic potential, HSE06's valence-band top lies 0.12 eV below r²SCAN+rVV10's, and its conduction-band bottom 0.21 eV above r²SCAN+rVV10's, whose gap is 0.47 eV with the supercell's settings. These values leave out spin–orbit coupling, which narrows the ground state's gap by 0.12 eV. Unless it is said below, a deep level stays put while those edges move, so its depth changes by that edge's shift.", "At a charge of −1, it has 6 Te at 2.81 to 3.14 Å, where Sc had 6 Te at 2.87 to 3.00 Å.", "These energies put the crystal 52 meV per atom above its competing phases of other formulas, so it is taken as level with them, which narrows the chemical potentials' range or fixes them.", "By a count of its electrons it could be a donor, but no run at a positive charge gave a state that is counted. r²SCAN's valence band lies above HSE06's, and may cover a donor level. So any level near that band may be wrong, and a positive charge may be stable. The hole at a charge of 0 may then be deep, so that charge's energy and levels aren't settled. That charge may be the lowest in mid-gap, so the energy there isn't settled.", "These numbers aren't settled, and are only for information. The charges that came out stable are 0 and −1. With the Fermi level at the valence-band top, the formation energy came out at 0.40 eV at a charge of 0. Counted from the valence-band top, the runs put the level (0/−1) at 0.00 eV. In mid-gap the formation energy came out at 0.00 eV.", "With the Fermi level less than 0.40 eV below the conduction-band bottom its energy is below zero, so it would form until it had pushed the Fermi level back. No growth is in equilibrium with so unstable a crystal. Its own atoms' chemical potentials are on average 0.05 eV higher than those that are used, and one element's may be many times that, which would shift the formation energies, but not the levels.", "The remaining notes are on the crystal's structure and ground state.", "In r²SCAN+rVV10, a gap as narrow as this crystal's is often half the real one, or less."], "on_the_method": {"known_error": "This sort of defect wasn't checked systematically, but donors' levels deeper than 0.1 eV were 0.4 eV from measured ones on average, and anion vacancies' 0.6 eV; formation energies were 0.5 eV off for Schottky and Frenkel pairs, nearly all in halides, and a like calculation of neutral oxygen vacancies was 0.8 eV off."}}, "run_times": {"this_property": ["Our DFT code, r²SCAN single point, 2 runs (7 atoms): 8 s (48 k-points) and 14 s (200 k-points) on 4 vCPUs.", "Our DFT code, r²SCAN single point with band energies, 3 runs (7 atoms, 135 k-points): from 15 s (bands at 205 k-points) to 39 s (bands at 52 k-points) on 4 vCPUs, summing to 74 s.", "Our DFT code, HSE06 single point with band energies (7 atoms, 80 k-points, bands at 5 k-points): 1.9 min on 16 vCPUs (AMD EPYC).", "Our DFT code, r²SCAN single point with band energies (7 atoms, 108 k-points, bands at 4 k-points): 11 s on 4 vCPUs (AMD EPYC).", "Our DFT code, r²SCAN DFPT Γ-point phonons, permittivity and Born charges with their ground state (7 atoms, 135 k-points, 525-point k-mesh for the density and further k-points of its own for the field's response): 1.7 min on 16 vCPUs (Intel Xeon).", "pydefect, finite-size charge corrections, 9 runs: 2 to 3 s each on 4 vCPUs (AMD EPYC), summing to 23 s.", "Its runs, timed or not, include those on the perfect crystal, and any on an element, but not those behind its hull of competing phases."]}}